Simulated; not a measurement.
{"formula": "Ca8As5S", "space_group": "I-4", "property": "relaxed structure and formation energy", "method": {"name": "r²SCAN+rVV10", "program": "dft", "known_error": "On compounds with a large volume per atom in our tests, it missed measured formation enthalpies by 0.06 eV per atom and volumes by 1.7% on average. Its competing phases and elements may have used any of our builds. Put on one zero, their energies agreed within 0.13 meV per atom in nine of ten, but about one magnetic run in fifty ended in another state."}, "notes": ["A learned potential took the relaxation's first steps, and DFT finished it. No distortion of lower symmetry was looked for, except any that an order of spins or orbitals brings, so the crystal may be unstable against one.", "The hull is built from a list of measured and predicted phases of these elements, in the same method. Most of those were relaxed by a learned potential and then loosely by DFT, which in a few left the potential's cell as it was.", "The states at the Fermi level are averaged over about 0.1 eV.", "A label such as Ca1 counts that element's sites, in the structure's order.", "The formation energy is relative to fcc Ca, grey As and orthorhombic S₈.", "Our list of phases has no other structure of this formula, so none was compared."], "values": {"formation_energy_eV_per_atom": -1.512, "energy_above_hull_meV_per_atom": 28, "cohesive_energy_eV_per_atom": 4.09, "band_gap_eV": 0.0, "states_at_fermi_level_per_eV_per_atom": 0.47, "unenhanced_sommerfeld_coefficient_mJ_per_K2_per_mol_of_atoms": 1.1, "density_g_per_cm3": 3.5, "volume_Å3_per_atom": 24.61, "magnetic_order": "none", "dimensions_of_bonding": 3, "is_polar": false, "nearest_neighbours_Å": {"Ca–S": 2.89, "Ca–As": 2.92}, "neighbours": {"Ca1": "1 S at 2.89 Å and 5 As at 2.92 to 3.27 Å [CaSAs₅ octahedron, uneven bonds, angles 80 to 108°]", "Ca2": "5 As at 2.93 to 3.17 Å and 1 S at 3.24 Å [CaAs₅S octahedron, angles 80 to 108°]", "As1": "8 Ca (4 at 2.94 and 4 at 3.19 Å)", "As2": "8 Ca at 2.92 to 3.27 Å", "S": "8 Ca (4 at 2.89 and 4 at 3.24 Å)"}, "shortest_distances_of_other_pairs_Å": {"Ca–Ca": 3.4}, "lowest_mixture_of_other_formulas": [{"formula": "Ca4As3", "space_group": "Pbam", "share_of_atoms": 0.5, "formation_energy_eV_per_atom": -1.383, "structure_is_from": "the Materials Project"}, {"formula": "Ca3As2", "space_group": "Pnma", "share_of_atoms": 0.357, "formation_energy_eV_per_atom": -1.382, "structure_is_from": "our own calculations"}, {"formula": "CaS", "space_group": "Fm-3m", "share_of_atoms": 0.143, "formation_energy_eV_per_atom": -2.485, "structure_is_from": "the Materials Project"}], "energy_above_that_mixture_meV_per_atom": 28}, "structure": {"cell": {"a": 8.814, "c": 8.871}, "sites": [["Ca", "8g", 0.0664, 0.1839, 0.3029], ["Ca", "8g", 0.0734, 0.3197, 0.9405], ["As", "2a", 0, 0, 0], ["As", "8g", 0.1282, 0.2516, 0.6215], ["S", "2c", 0, 0.5, 0.25]], "relaxed_in": "r²SCAN+rVV10", "before_relaxation": {"source": "a calculated one from the Alexandria database", "space_group": "I-4", "cell": {"a": 8.896, "c": 8.967}, "sites": [["Ca", "8g", 0.0647, 0.1857, 0.3032], ["Ca", "8g", 0.0732, 0.3188, 0.9388], ["As", "2a", 0, 0, 0], ["As", "8g", 0.1283, 0.2519, 0.621], ["S", "2c", 0, 0.5, 0.25]]}}, "notes_on_the_results": {"notes": ["Through its 5 As and 1 S, each Ca shares faces with 5 Ca, edges with 6 Ca, and corners with 15 Ca (Ca–As/S–Ca 131 to 161°).", "The relaxed crystal is itself among the listed phases, one from Alexandria.", "No moments survive from a start with parallel spins.", "Its Fermi level lies about 0.5 eV below a gap of about 1.9 eV, with 1 hole between them for every 14 atoms."]}, "run_times": {"relaxation_and_ground_state": ["The learned potential PET-MAD, first guess at the structure, which DFT may not use (14 atoms): 9 s on 4 vCPUs (Intel Xeon).", "r²SCAN+rVV10 single point, 4 runs (14 atoms): from 20 s (96 k-points, light settings) to 47 s (256 k-points) on 4 vCPUs (Intel Xeon), summing to 2.1 min.", "r²SCAN+rVV10 relaxation (14 atoms, 108 k-points, 4 steps): 4 s on one H100 GPU.", "r²SCAN+rVV10 single point with band energies (14 atoms, 5×5×5 k-mesh, bands at 128 k-points): 24 s on 16 vCPUs (AMD EPYC).", "Together these used 15 vCPU-minutes and 4 s of an H100."]}}